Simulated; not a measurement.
{"formula": "KCa2(HPO4)(H2PO4)3·2H2O", "space_group": "P1", "property": "surface energy and band edges", "of": {"face": "(0 1 1)", "terminations": ["H (out of HP), with O at 0.88 Å, 2 H at 1.46 Å, half a plane of O at 1.66 Å, HO at 2.09 Å, 2 O at 2.29 Å, Ca at 2.38 Å and P at 2.81 Å beneath it as cut", "H, with half a plane of O at 0.85 Å, H at 1.27 Å, H at 1.35 Å, O at 1.56 Å, H at 1.97 Å, 3 O at 2.18 Å, Ca at 2.36 Å, P (out of HP) at 2.62 Å and P at 2.97 Å beneath it as cut"]}, "method": {"name": "r²SCAN on a slab", "program": "dft"}, "notes": ["The cut isn't flat, but goes round some atoms.", "The slab's two sides differ, so its energy and stress are their means, and any pair of numbers is in the order of the terminations.", "The slab is bare and stoichiometric. A learned potential (PET-OMat) chose its cut.", "The remaining notes are on the crystal's structure and ground state.", "The gap in r²SCAN is typically 20 to 30% too narrow, by our tests."], "caution": "Some of these results are doubtful; see the notes after them.", "values": {"mean_surface_energy_J_per_m2": null, "ionisation_energy_eV": null, "electron_affinity_eV": null}, "structure": {"cell": {"a": 5.65, "b": 6.231, "c": 12.24, "alpha": 76.39, "beta": 84.56, "gamma": 65.21}, "sites": [["K", "1a", -0.0097, -0.0017, 0.0141], ["Ca", "1a", 0.5106, 0.6839, 0.5696], ["Ca", "1a", 0.513, 0.2771, 0.3705], ["H", "1a", 0.1303, 0.056, 0.2669], ["H", "1a", 0.1415, 0.3958, 0.6577], ["H", "1a", 0.2859, 0.3084, 0.1684], ["H", "1a", 0.4679, 0.0413, 0.1713], ["H", "1a", 0.4682, 0.0083, 0.9491], ["H", "1a", 0.486, 0.4714, 0.9648], ["H", "1a", 0.5412, 0.9192, 0.7639], ["H", "1a", 0.7862, 0.6779, 0.7738], ["H", "1a", 0.8747, 0.5687, 0.2787], ["H", "1a", 0.8881, 0.9171, 0.6717], ["H", "1a", 0.9564, 0.4946, 0.9875], ["P", "1a", 0.0083, 0.7701, 0.3708], ["P", "1a", 0.0139, 0.193, 0.5655], ["P", "1a", 0.3326, 0.3723, 0.8333], ["P", "1a", 0.6259, 0.6149, 0.1093], ["O", "1a", 0.0413, 0.5788, 0.2993], ["O", "1a", 0.048, 0.947, 0.6502], ["O", "1a", 0.0637, 0.5307, 0.8686], ["O", "1a", 0.2577, 0.6623, 0.4367], ["O", "1a", 0.2694, 0.1251, 0.5041], ["O", "1a", 0.3664, 0.1529, 0.2208], ["O", "1a", 0.3766, 0.4147, 0.7077], ["O", "1a", 0.3779, 0.0937, 0.8724], ["O", "1a", 0.4149, 0.5672, 0.0634], ["O", "1a", 0.5509, 0.3911, 0.8949], ["O", "1a", 0.5851, 0.8811, 0.0653], ["O", "1a", 0.6404, 0.5484, 0.237], ["O", "1a", 0.6618, 0.8097, 0.7185], ["O", "1a", 0.7534, 0.8393, 0.4327], ["O", "1a", 0.763, 0.3026, 0.5005], ["O", "1a", 0.9035, 0.4464, 0.0681], ["O", "1a", 0.9764, 0.0145, 0.2832], ["O", "1a", 0.9777, 0.3863, 0.6364]], "relaxed_in": "r²SCAN", "starting_structure": "a calculated one from the Materials Project", "slab": {"atoms": 108, "thickness_A": 16.4, "surface_cell": {"a": 5.65, "b": 12.36, "gamma": 83.2}}}, "ground_state": {"method": "r²SCAN", "program": "dft", "energy_above_hull_meV_per_atom": 1, "magnetic_order": "none"}, "notes_on_the_results": {"notes": ["As cut, the slab has an electric field inside, from a polar cut or from charge that passes between its sides, and it wasn't relaxed. Another termination of this face needn't have one. Such a field tilts a slab's levels, and makes its energy depend on its thickness. So its figures are unreliable, and none is given as a value.", "The cut breaks 5.8 Ca–O (2.44 to 2.72 Å) and 1.4 K–O (2.85 Å) bonds per nm², besides 1.4 H–O (1.42 Å) contacts and 7.2 H···O (1.53 to 1.84 Å) hydrogen bonds, for the two new faces together."], "on_the_method": {"known_error": "None applies, since it gives no value."}}, "run_times": {"this_property": ["The learned potential PET-OMat, first guess at the structure, which DFT may not use (36 atoms): 23 s on 4 vCPUs (AMD EPYC).", "The learned potential PET-OMat, screening and relaxations of candidate slabs, 7 runs: from 3.5 min (at most 128 atoms, 1 face) to 18 min (at most 128 atoms, 14 faces) on 16 vCPUs (AMD EPYC), summing to 53 min.", "r²SCAN single point, 16 runs: from 13 s (36 atoms, 48 k-points) to 2.0 min (180 atoms, 8 k-points, cell with vacuum) on 16 vCPUs (AMD EPYC), summing to 13 min.", "r²SCAN relaxation in a fixed cell, 3 runs (6 k-points, cell with vacuum): from 1.7 min (108 atoms, 12 steps) to 2.8 min (180 atoms, 11 steps) on 16 vCPUs (AMD EPYC), summing to 6.6 min.", "r²SCAN single point with band energies, 2 runs: 10 s (36 atoms, 24 k-points, bands at 1 k-point) and 3.8 min (180 atoms, 8 k-points, bands at 17 k-points, cell with vacuum) on 16 vCPUs (AMD EPYC).", "r²SCAN single point with band energies (36 atoms, 18 k-points, bands at 1 k-point): 21 s on 4 vCPUs (AMD EPYC).", "HSE06 single point with band energies (36 atoms, 18 k-points, bands at 2 k-points): 29 s on 16 vCPUs (AMD EPYC).", "Together these used 21 vCPU-hours.", "These runs were for 7 cuts of its faces together."]}}